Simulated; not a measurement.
{"formula": "Li(N2H4)2(BH4)", "space_group": "Pca2_1", "property": "spin–orbit splittings at the band edges", "method": {"name": "r²SCAN with spin–orbit coupling", "program": "dft", "known_error": "In our tests on 11 semiconductors with no atom heavier than tellurium, r²SCAN's split-off energies were typically 5% under the measured ones (in Carrier and Wei, arXiv:cond-mat/0403409), while its gaps are usually too narrow, and its spin splittings have had only one test against measurement (Sakano et al., arXiv:1205.3005)."}, "notes": ["The bands, and so the gap, were made self-consistent with spin–orbit coupling, with no atom moved.", "Coordinates of k are in the reciprocal axes of the conventional cell.", "The remaining notes are on the crystal's structure and ground state.", "The gap in r²SCAN+rVV10 is typically 20 to 30% too narrow, by our tests."], "caution": "The crystal's structure or ground state is in some doubt; see the notes after the results.", "values": {"r²SCAN_gap_without_the_coupling_eV": 6.09, "r²SCAN_gap_with_the_coupling_eV": 6.09, "valence_top_at": "zone-boundary point k = (0, 0.5, 0)", "conduction_bottom_at": "near k = (0, 0, 0.17)", "valence_spin_splitting_meV": 0, "valence_spin_splitting_coefficient_α_eV_Å": "under 0.05", "conduction_spin_splitting_meV": 0}, "structure": {"cell": {"a": 11.739, "b": 6.373, "c": 7.378}, "sites": [["Li", "4a", 0.2195, 0.0132, -0.0321], ["B", "4a", -0.0037, 0.3158, 0.2806], ["N", "4a", 0.1359, 0.1695, 0.7604], ["N", "4a", 0.1485, 0.8633, 0.3366], ["N", "4a", 0.2109, 0.2483, 0.6208], ["N", "4a", 0.1828, 0.7909, 0.1598], ["H", "4a", -0.0181, 0.785, 0.6426], ["H", "4a", 0.0011, 0.7989, 0.9135], ["H", "4a", 0.0843, 0.0616, 0.7], ["H", "4a", 0.091, 0.9814, 0.3177], ["H", "4a", 0.0994, 0.6073, 0.7687], ["H", "4a", 0.0674, 0.4554, 0.2995], ["H", "4a", 0.0846, 0.2889, 0.8038], ["H", "4a", 0.107, 0.7469, 0.4051], ["H", "4a", 0.168, 0.3559, 0.5443], ["H", "4a", 0.1246, 0.6872, 0.1096], ["H", "4a", 0.2427, 0.7117, 0.6778], ["H", "4a", 0.2233, 0.3227, 0.1836]], "relaxed_in": "r²SCAN+rVV10", "starting_structure": "a measured one from the Crystallography Open Database"}, "ground_state": {"method": "r²SCAN+rVV10", "program": "dft", "energy_above_hull_meV_per_atom": 223, "magnetic_order": "none"}, "notes_on_the_results": {"notes": ["Without the coupling, neither edge is a threefold level that lies clear of the other bands, so no split-off energy is given.", "Spins at the valence edge: the band's two branches lie within 1 meV of each other. Near the zone-boundary point k = (0, 0.5, 0) they have no splitting that is linear in k, or one with a coefficient under 0.05 eV Å.", "Spins at the conduction edge: the band's two branches lie within 1 meV of each other. The edge lies 0.142 Å⁻¹ from Γ, where time reversal makes them meet, and 3.6 meV lower than the band there. That is more than the splitting, so the edge has been moved by something else, and no linear coefficient describes it.", "The remaining notes are on the crystal's structure and ground state.", "The crystal's relaxation moved far from the starting structure.", "Its volume ends 8% smaller than in the measured structure from which it began. The calculation leaves out thermal and zero-point expansion."]}, "run_times": {"this_property": ["r²SCAN single point (72 atoms, 18 k-points): 29 s on 4 vCPUs (AMD EPYC).", "r²SCAN single point (72 atoms, 90 k-points): 24 s on 16 vCPUs (AMD EPYC).", "r²SCAN single point with band energies, 3 runs (72 atoms, 18 k-points): from 11 s (bands at 6 k-points) to 35 s (bands at 60 k-points) on 16 vCPUs (AMD EPYC), summing to 61 s.", "r²SCAN+SOC single point with band energies (72 atoms, 18 k-points, with a search for the band edges over many further k-points): 2.3 min on 16 vCPUs (AMD EPYC).", "Together these used 61 vCPU-minutes."]}}